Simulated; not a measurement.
{"formula": "TbOF", "space_group": "R-3m", "property": "elastic stiffness", "method": {"name": "r²SCAN, from the stresses under strains of about 1% with the atoms relaxed, at 0 K", "program": "our DFT code", "known_error": "In our tests of r²SCAN on semiconductors and insulators without moments, the bulk modulus was typically 6% from the measured one (167 crystals), and the shear modulus 4%, mostly too high (57)."}, "notes": ["The constants are the independent ones, in Voigt's notation, with x along a and y in the plane of a and b.", "The first three moduli are a polycrystal's, as Hill's means of Reuss's and Voigt's bounds, and they give the sound speeds and the Debye temperature. The hydrostatic bulk modulus is a single crystal's, in the limit of zero pressure. The minimum conductivity is Cahill's estimate of what vibrations alone would carry in the same solid fully disordered, at high temperature, and isn't the crystal's.", "An elastically stable crystal can still have unstable vibrations.", "With 4f held in the core, any softening from those electrons' order or their response to a strain is left out. In our tests on 19 such crystals of trivalent lanthanides, eight of them elements, the bulk modulus was typically 4% from the measured one.", "The remaining notes are on the crystal's structure and ground state.", "Tb is calculated as trivalent, with its 4f electrons held in the core, so their moment and levels are left out. Its PAW file is pslibrary's, regenerated with an added f projector that was set by agreement with VASP.", "Tb's filled 4f level can really lie above the anions' bands, and narrow the gap greatly.", "The gap in r²SCAN is usually too narrow, unless a real 4f level lies inside it."], "caution": "The crystal's structure or ground state is in some doubt; see the notes after the results.", "values": {"bulk_modulus_GPa": 151, "shear_modulus_GPa": 71.5, "young_modulus_GPa": 185, "poisson_ratio": 0.3, "elastically_stable": true, "elastic_constants_GPa": {"C11": 251, "C12": 109, "C13": 104, "C33": 225, "C44": 82.9, "C14": 22.9}, "density_g_per_cm3": 8.08, "hydrostatic_bulk_modulus_GPa": 151, "bulk_modulus_bounds_GPa": [151, 151], "shear_modulus_bounds_GPa": [68.6, 74.5], "universal_anisotropy_index": 0.43, "bulk_over_shear_modulus": 2.11, "young_moduli_along_x_y_z_GPa": [173, 173, 164], "linear_compressibilities_along_x_y_z_per_TPa": [2.04, 2.04, 2.56], "longitudinal_sound_speed_km_per_s": 5.52, "transverse_sound_speed_km_per_s": 2.97, "mean_sound_speed_km_per_s": 3.32, "debye_temperature_K": 418, "minimum_lattice_thermal_conductivity_W_per_m_K": 1.1}, "measured": ["Measured on TbOF (phase not stated): density 7.89 g/cm³."], "structure": {"cell": {"a": 3.814, "c": 18.974}, "sites": [["Tb", "6c", 0, 0, 0.2417], ["O", "6c", 0, 0, 0.1213], ["F", "6c", 0, 0, 0.3696]], "relaxed_in": "r²SCAN", "starting_structure": "a calculated one from the Materials Project"}, "ground_state": {"method": "r²SCAN", "program": "our DFT code", "energy_above_hull_meV_per_atom": 0, "magnetic_order_without_4f_moments": "none"}, "notes_on_the_results": {"notes": ["The remaining notes are on the crystal's structure and ground state.", "Learned potentials relaxed some other structures of this formula and put them higher, and DFT didn't calculate them, so one may still be lower."]}, "run_times": {"this_property": ["Our DFT code, r²SCAN relaxation in a fixed cell for the elastic constants, 4 runs (6 atoms, 256 k-points): from 15 s (4 steps) to 19 s (5 steps) on 4 vCPUs (AMD EPYC), summing to 66 s."]}}